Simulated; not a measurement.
{"formula": "HgIn8", "space_group": "I4/mmm", "property": "optical response and colour of a metal", "method": {"name": "r²SCAN", "program": "dft", "known_error": "In our tests on 21 metals, its reflectance near 633 nm missed the measured one by 4 percentage points in the median, but by 19 to 28 in copper, TiN and AuAl₂, and in an earlier test by 38 in VN."}, "notes": ["The spectrum is that of independent particles, without local fields or spin–orbit coupling. The free electrons' damping isn't calculated, but taken as 0.1 eV. The transitions between bands are smeared by 0.1 eV, and their lifetimes, which would smooth peaks and dips, are left out.", "A reflectance is a flat surface's at normal incidence, and the colour is that of its mirror reflection in daylight. They and ε are means over polarisations. The film is free-standing and has that mean ε, and the sunlight is AM1.5G. The sphere is far smaller than the wavelength, and a value for a range is a mean over photon energy.", "The lowest plasmon is taken as the first energy at which ε₁ rises through zero with an ε₂ under 2, or under 5 if that zero is sharp. The strongest peak of energy loss can lie far higher. Over 8 eV ε₁ often grazes zero, so the plasmon can be many eV wide, and another zero could have counted. Its energy hasn't been tested against measurement."], "structure": {"cell": {"a": 9.761, "c": 4.89}, "sites": [["Hg", "2a", 0, 0, 0], ["In", "8h", 0.3348, 0.3348, 0], ["In", "8i", 0.3308, 0, 0]], "relaxed_in": "r²SCAN", "starting_structure": "a calculated one from the Alexandria database"}, "values": {"unscreened_plasma_energy_of_free_electrons_eV": 9.6, "least_unscreened_plasma_energy_over_polarisations_eV": 9.49, "polarisation_of_plasmon_and_onset": "none, as they are those of the mean ε", "lowest_plasmon_eV": 10.81, "interband_onset_eV": null, "reflectance_percent": {"450 nm": 88, "550 nm": 88, "633 nm": 89, "650 nm": 88}, "permittivity_at_633_nm": {"ε1": -38, "ε2": 17}, "interband_ε2": {"0.5 eV": 51, "0.75 eV": 36, "1 eV": 28, "1.25 eV": 26, "1.5 eV": 30, "2 eV": 14, "3 eV": 4.8, "5 eV": 1.1}, "plasmonic_quality_−ε1/ε2_at_633_nm": 2.3, "colour_CIELAB": {"L*": 95, "a*": 1, "b*": 0, "C*": 1}, "sunlight_absorbed_by_an_opaque_piece_percent": 11, "daylight_through_a_10_nm_film_percent": 15, "width_of_hyperbolic_range_eV": 0.0, "absorption_of_a_small_sphere_in_water_um2_per_um3": {"400 to 700 nm": 4.3, "700 to 1350 nm": 1.2}, "mean_interband_ε2_from_800_to_2500_nm": 32}, "ground_state": {"method": "r²SCAN", "program": "dft", "energy_above_hull_meV_per_atom": 24, "magnetic_order": "none"}, "notes_on_the_results": {"notes": ["The free electrons' plasma energy is 9.60 eV (9.5 across c and 9.8 along c). With the transitions between bands, the lowest plasmon lies at 10.81 eV, where the mean ε₁ rises through zero and ε₂, with the free electrons' part, is 0.23.", "The mean ε₂ of the transitions between bands is already over 1 at 0.3 eV, the lowest energy that is looked at, so no onset is given. A clear window, in which it stays under 1 just above the plasmon, is looked for only where the plasmon lies under 5 eV.", "The absorption of a small sphere of it in water has no strong, clear peak between 0.5 and 5 eV, but rises to 95 μm² per μm³ by 5 eV. The sphere's plasmon needs ε₁ near −3.5 and a small ε₂."]}, "run_times": {"this_property": ["r²SCAN single point with independent-particle optics (9 atoms, 320 k-points, 80-point k-mesh for the optics, 131 bands, k·p interpolation between the k-points): 2.4 min on 4 vCPUs (Intel Xeon)."]}}